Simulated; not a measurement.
{"series": "Trapped holes in amorphous In–Ga–Zn oxide (In:Ga:Zn = 1:4:1)", "what_changes": "the site", "about": "These values are gathered from the members' own records, and the series may have further members that aren't given here. A pair of members is compared in the methods that have both. The methods disagree on it if two put it in opposite orders, each by more than any stated margin, and it's otherwise too close to tell if one is within that margin. Signs are counted likewise. A percentage is null where the mean size is within the margin. Agreement between methods doesn't show that they're right.", "quantities": [{"quantity": "the level (+2/0) from the conduction edge, in eV"}, {"quantity": "the level (+2/0) over the valence edge, in eV"}, {"quantity": "the formation energy at charge +2, in eV"}, {"quantity": "the level (+2/+1) from the conduction edge, in eV"}, {"quantity": "the level (+1/0) from the conduction edge, in eV"}, {"quantity": "the level (+2/+1) over the valence edge, in eV"}, {"quantity": "the level (+1/0) over the valence edge, in eV"}, {"quantity": "the correlation energy U, which is the second electron's level less the first's, in eV", "methods_and_checks": ["Plane-wave PAW DFT in our DFT code, in periodic amorphous cells of about 72 metal atoms that a learned potential quenched and r²SCAN relaxed. r²SCAN found the structures, and the hybrids are single points there. DD-PBE0 has 1/ε∞ of exact exchange, and HISS is a double range-separated hybrid. Each site is an O that was chosen for having the largest share of its cell's highest filled level in r²SCAN. \"HSE06, relaxed\" is no single point, but has each structure converged again in HSE06. At each charge DFT relaxed starting structures about the site. Where a first round of those gave a form of the wanted sort, with an even number of electrons, a learned potential proposed more. The lowest form of that sort was taken, which needn't be the lowest in the cell. Where hops were searched, it then settled, step by step, into any lower minimum that it reaches with its charge kept, either over less than 0.2 eV or, if that minimum is no hop away, by a way no higher than its lowest hop. The film wasn't annealed about it. No atom comes or goes, and charge 0 is the perfect film. At +2 two O are bonded, as a peroxide. The first starts lay within about 3.5 Å of the chosen O, and were followed wherever they relaxed to. At +1 one hole is trapped, within 4.2 Å of the chosen O, and may lie on other atoms. A single hole counts as trapped if two atoms have at least 0.45 of its spin in r²SCAN, by Hirshfeld's moments. r²SCAN tends to spread a hole, and to distort the film too little about it. It may find none where a hybrid would, and the hybrids' single points may bind one too weakly. That, or a missed form, would make the correlation energy U too low. So a hole was also relaxed in HSE06 directly, with the metals pushed back from one O near the defect, and the spin set there. It began from r²SCAN's lowest minimum, or from the form with no hole, and r²SCAN's starts may include its result. In \"HSE06, relaxed\", levels and comparisons between sites take the lower of the two forms, unless that hole went over 4.2 Å away. Where it's over 0.1 eV the lower, those comparisons leave out the other methods' values that involve this charge, as a film's means always do. They leave out those values in every method where HSE06's hole didn't stay at the defect, and r²SCAN's lies over 0.2 eV above one that spread or went elsewhere. A formation energy has the Fermi level at the same method's conduction edge and has Kumagai and Oba's correction for a charge's images. A level (q/q′) is the Fermi level at which those charges' lowest forms tie. Unless they say otherwise, levels are counted from the same method's conduction edge in the perfect cell, with its atoms at rest, so a positive one is in the band. The valence edge is that cell's highest filled level, and a level under it means that the holes would rather be in the band. Two charges' forms may lie at different places, and what is calculated from both then includes the energy of that move. A site that has no such form, as one that traps nothing, has no value. At 30 sites of ten such defects in three compositions, r²SCAN's search was repeated with up to twice the starts and other random shakes. Of their 55 forms, 51 kept their energy within 0.05 eV. The other four differed by 0.3 to 0.5 eV (20 to 35% of r²SCAN's mean gap), two each way, so a search can miss a lower form. In cells four times as large, relaxed again in r²SCAN at the lower cutoff and with no new search, 55 formation energies moved by 0.13 eV, and 39 levels by 0.12 (root mean squares; both about 9% of that gap). Those of charged added O, of two holes and of two trapped electrons moved by up to 0.5. One lone hole spread further there. At the same structures, 16 r²SCAN levels differed in VASP by 0.04 eV, and 47 formation energies by 0.08 (root mean squares; 3 and 6% of that gap). From each method's conduction edge, 27 two-electron levels of added O, and of N, F or Cl in an O's place, lay on average 0.60 eV higher in r²SCAN than in the RPA with G₀W₀'s edge, and 0.42 higher in HSE06 (20 and 14% of G₀W₀'s gap). DD-PBE0's and HISS's differed from the RPA's by 2 and 4% of it (root mean squares). No energy or level of this defect in an amorphous film was compared with a measurement, so those and their trends with composition are unchecked. We found no sound measured energy of a peroxide of In, Ga or Zn. In crystals, the enthalpies of making Li₂O₂, SrO₂ and BaO₂ from their metals' oxides and O₂ were compared with measured ones, at 298 K and with r²SCAN's harmonic modes. HSE06's were too high by 0.29 eV for each added O (a root mean square; 49% of their size), which misses our bar of 0.2 eV, DD-PBE0's by 49%, HISS's by 41% and r²SCAN's by 27%. HSE06's changes between metals were off by 17% of the measured changes, within our bar of 50%. In crystalline β-Ga₂O₃ a spin resonance is put down to a hole that traps itself on one O, though that is disputed. r²SCAN's search found none there, which is a miss. HSE06's direct relaxation was added after that, and so doesn't count, but traps one, with its level 0.14 eV (3% of the gap) over the valence edge. HSE06's gap of amorphous InGaZnO₄ is 21% under measured ones, and DD-PBE0's and HISS's are 8 to 9% over."], "members": [{"member": "cell 2, site 123", "note": "Its charges' forms lie 5.6 Å apart.", "HSE06, relaxed": -1.04}, {"member": "cell 3, site 150", "r²SCAN": 0.16, "HSE06": -0.36, "DD-PBE0": -0.44, "HISS": -0.62, "HSE06, relaxed": -0.34}, {"member": "cell 4, site 169", "note": "Its charges' forms lie 3.8 Å apart.", "r²SCAN": -0.47, "HSE06": -0.97, "DD-PBE0": -1.07, "HISS": -1.4, "HSE06, relaxed": -0.97}, {"member": "cell 5, site 171", "r²SCAN": 0.16, "HSE06": -0.27, "DD-PBE0": -0.3, "HISS": -0.46, "HSE06, relaxed": -0.27}, {"member": "cell 6, site 85", "r²SCAN": 0.4, "HSE06": -0.16, "DD-PBE0": -0.19, "HISS": -0.2, "HSE06, relaxed": -0.03}, {"member": "cell 7, site 158", "note": "Its charges' forms lie 2.2 Å apart.", "r²SCAN": -0.6, "HSE06": -1.54, "DD-PBE0": -1.71, "HISS": -1.87, "HSE06, relaxed": -1.1}, {"member": "cell 8, site 154", "HSE06, relaxed": -0.62}], "agreement": {"margin": 0.05, "all methods": {"on_each_member's_sign": {"agree": 2, "disagree": 3}, "on_each_pair's_order": {"agree": 9, "disagree": 0, "too_close_to_tell": 1}}, "r²SCAN against HSE06, relaxed": {"on_each_member's_sign": {"agree": 2, "disagree": 2, "too_close_to_tell": 1}, "on_each_pair's_order": {"agree": 9, "disagree": 0, "too_close_to_tell": 1}, "mean_difference": 0.472, "mean_absolute_difference_as_percent_of_the_mean_size": 87.1, "mean_absolute_difference_in_changes_between_members_as_percent_of_their_mean_size": 7.4}, "HSE06 against HSE06, relaxed": {"on_each_member's_sign": {"agree": 4, "disagree": 0, "too_close_to_tell": 1}, "on_each_pair's_order": {"agree": 10, "disagree": 0}, "mean_difference": -0.118, "mean_absolute_difference_as_percent_of_the_mean_size": 21.8, "mean_absolute_difference_in_changes_between_members_as_percent_of_their_mean_size": 35.6}, "DD-PBE0 against HSE06, relaxed": {"on_each_member's_sign": {"agree": 4, "disagree": 0, "too_close_to_tell": 1}, "on_each_pair's_order": {"agree": 10, "disagree": 0}, "mean_difference": -0.2, "mean_absolute_difference_as_percent_of_the_mean_size": 36.9, "mean_absolute_difference_in_changes_between_members_as_percent_of_their_mean_size": 43.0}, "HISS against HSE06, relaxed": {"on_each_member's_sign": {"agree": 4, "disagree": 0, "too_close_to_tell": 1}, "on_each_pair's_order": {"agree": 10, "disagree": 0}, "mean_difference": -0.368, "mean_absolute_difference_as_percent_of_the_mean_size": 67.9, "mean_absolute_difference_in_changes_between_members_as_percent_of_their_mean_size": 50.7}}}, {"quantity": "the formation energy at charge +1, in eV"}]}